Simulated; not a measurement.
{"material": "amorphous CaMgO₂ on GaN", "family": "amorphous insulators on GaN and silicon carbide", "design": {"channel": "GaN", "host": "Ca", "guest": "Mg", "share": 0.5, "nitrogen": 0}, "what": "one periodic stack of amorphous CaMgO₂ and GaN(0001), with two interfaces", "formula": "Ca32Ga120Mg32H18N120O73", "method": "Quenched from the melt with the learned potential PET-MAD, and partly relaxed in r²SCAN with the channel's inner planes held. The barriers use this stack's line-up, HSE06 edges for the channel, and dielectric-dependent PBE0 edges for the vibrating glass. The channel is two mirrored halves, whose backs are capped with hydrogen and face each other across a gap.", "check_against_measurements": {"summary": "Barriers for holes were compared with 18 photoemission values from three groups, mostly of simple oxides on GaN. A change of insulator within one group's values was 0.63 eV off, against 1.03 eV for predicting no change, but among the metal oxides alone it was hardly better than predicting no change. Barriers for electrons failed the same check (1.6 eV off, no better than no change), and oxynitrides, the interface's own dipole and the other properties are unchecked.", "properties": {"barrier for holes": {"bar": "missed, with an error in a change of 0.63 eV, where 0.5 was allowed and predicting no change gives 1.03", "least_change_taken_as_resolved": "0.65 eV"}}, "failed": {"barrier for electrons": "an error in a change of 1.63 eV, against a bar of 0.50 and 1.60 for predicting no change"}}, "known_limit": "Against 12 measured cases on GaN and SiC, ten of this method's conduction edges were within about 0.8 eV, as often high as low. MgO's was about 3 eV too low, and that of an oxide of Al and Ti 1.5 eV too high. So a change in the barrier for electrons between insulators was no better than predicting none.", "caveats": ["By our own rule, a cell is partly crystallised if its cations' strongest Bragg peak is over half a perfect crystal's. Glassy ones have 0.15 to 0.4 of it, and some lie between.", "The hybrid's gaps of these glasses can miss those of real films by about 2 eV either way. Silica's is 9.9 eV against a measured 8.9 (Afanas'ev and Stesmans, 2000), and MgO's barriers on GaN are 2.3 eV for holes and 0.1 for electrons, against a measured 1.2 and 2.8 (Supardan and colleagues, 2019)."], "against_photoemission": "This very pair wasn't compared. In the check's MgO on GaN, the insulator's conduction edge over the channel's valence edge is 2.91 eV below one group's measured value, and the barrier for holes is 1.12 eV above one group's measured value. This design may miss by another amount.", "quench_ps": 13.8, "partly_crystallised": false, "strongest_bragg_peak_of_the_cations": 0.367, "barriers_ev": {"electrons": 0.103, "holes": 2.017}, "r2scan_gap_at_one_k_point_ev": 1.487, "largest_force_left_ev_angstrom": 0.094, "structure_from_learned_potential": {"lattice_angstrom": [[9.567, 5.524, 0.0], [-9.567, 5.524, 0.0], [0.0, 0.0, 50.321]], "sites_fractional": [["Ga", 0.0015, 0.4996, 0.5571], ["Ga", 0.1715, 0.8351, 0.557], ["Ga", 0.0071, 0.0011, 0.5573], ["Ga", 0.1758, 0.3362, 0.5571], ["Ga", 0.3359, 0.6657, 0.5595], ["Ga", 0.3399, 0.1675, 0.5566], ["Ga", 0.5043, 0.5047, 0.5574], ["Ga", 0.6727, 0.8353, 0.558], ["Ga", 0.5045, 0.0033, 0.5578], ["Ga", 0.6717, 0.3403, 0.5565], ["Ga", 0.8395, 0.6684, 0.5566], ["Ga", 0.8405, 0.1679, 0.5572], ["N", 0.1706, 0.6662, 0.5451], ["N", 0.3387, 0.0009, 0.5442], ["N", 0.1726, 0.1679, 0.5445], ["N", 0.3388, 0.5045, 0.5446], ["N", 0.5034, 0.834, 0.5461], ["N", 0.5035, 0.3374, 0.5443], ["N", 0.6713, 0.6697, 0.5445], ["N", 0.8383, 0.0013, 0.5449], ["N", 0.6731, 0.1702, 0.5453], ["N", 0.8386, 0.5018, 0.5437], ["N", 0.0059, 0.8356, 0.5441], ["N", 0.0054, 0.3339, 0.5448], ["Ga", 0.1675, 0.6665, 0.5063], ["Ga", 0.3339, 1.0, 0.5058], ["Ga", 0.1673, 0.1667, 0.5059], ["Ga", 0.3342, 0.5011, 0.5061], ["Ga", 0.5001, 0.8329, 0.5067], ["Ga", 0.5003, 0.3341, 0.5058], ["Ga", 0.667, 0.667, 0.506], ["Ga", 0.8338, 0.9999, 0.5061], ["Ga", 0.6674, 0.167, 0.5062], ["Ga", 0.8342, 0.5003, 0.5055], ["Ga", 0.0008, 0.8337, 0.5058], ["Ga", 0.0007, 0.3334, 0.5061], ["N", 0.0, 0.5, 0.4932], ["N", 0.1667, 0.8333, 0.4932], ["N", 0.0, 0.0, 0.4932], ["N", 0.1667, 0.3333, 0.4932], ["N", 0.3333, 0.6667, 0.4932], ["N", 0.3333, 0.1667, 0.4932], ["N", 0.5, 0.5, 0.4932], ["N", 0.6667, 0.8333, 0.4932], ["N", 0.5, 0.0, 0.4932], ["N", 0.6667, 0.3333, 0.4932], ["N", 0.8333, 0.6667, 0.4932], ["N", 0.8333, 0.1667, 0.4932], ["Ga", 0.0, 0.5, 0.4543], ["Ga", 0.1667, 0.8333, 0.4543], ["Ga", 0.0, 0.0, 0.4543], ["Ga", 0.1667, 0.3333, 0.4543], ["Ga", 0.3333, 0.6667, 0.4543], ["Ga", 0.3333, 0.1667, 0.4543], ["Ga", 0.5, 0.5, 0.4543], ["Ga", 0.6667, 0.8333, 0.4543], ["Ga", 0.5, 0.0, 0.4543], ["Ga", 0.6667, 0.3333, 0.4543], ["Ga", 0.8333, 0.6667, 0.4543], ["Ga", 0.8333, 0.1667, 0.4543], ["N", 0.1667, 0.6667, 0.4416], ["N", 0.3333, 1.0, 0.4416], ["N", 0.1667, 0.1667, 0.4416], ["N", 0.3333, 0.5, 0.4416], ["N", 0.5, 0.8333, 0.4416], ["N", 0.5, 0.3333, 0.4416], ["N", 0.6667, 0.6667, 0.4416], ["N", 0.8333, 1.0, 0.4416], ["N", 0.6667, 0.1667, 0.4416], ["N", 0.8333, 0.5, 0.4416], ["N", 0.0, 0.8333, 0.4416], ["N", 1.0, 0.3333, 0.4416], ["Ga", 0.1667, 0.6667, 0.4027], ["Ga", 0.3333, 1.0, 0.4027], ["Ga", 0.1667, 0.1667, 0.4027], ["Ga", 0.3333, 0.5, 0.4027], ["Ga", 0.5, 0.8333, 0.4027], ["Ga", 0.5, 0.3333, 0.4027], ["Ga", 0.6667, 0.6667, 0.4027], ["Ga", 0.8333, 1.0, 0.4027], ["Ga", 0.6667, 0.1667, 0.4027], ["Ga", 0.8333, 0.5, 0.4027], ["Ga", 0.0, 0.8333, 0.4027], ["Ga", 1.0, 0.3333, 0.4027], ["N", 0.0, 0.5, 0.39], ["N", 0.1667, 0.8333, 0.39], ["N", 0.0, 0.0, 0.39], ["N", 0.1667, 0.3333, 0.39], ["N", 0.3333, 0.6667, 0.39], ["N", 0.3333, 0.1667, 0.39], ["N", 0.5, 0.5, 0.39], ["N", 0.6667, 0.8333, 0.39], ["N", 0.5, 0.0, 0.39], ["N", 0.6667, 0.3333, 0.39], ["N", 0.8333, 0.6667, 0.39], ["N", 0.8333, 0.1667, 0.39], ["Ga", 0.0, 0.5, 0.3511], ["Ga", 0.1667, 0.8333, 0.3511], ["Ga", 0.0, 0.0, 0.3511], ["Ga", 0.1667, 0.3333, 0.3511], ["Ga", 0.3333, 0.6667, 0.3511], ["Ga", 0.3333, 0.1667, 0.3511], ["Ga", 0.5, 0.5, 0.3511], ["Ga", 0.6667, 0.8333, 0.3511], ["Ga", 0.5, 0.0, 0.3511], ["Ga", 0.6667, 0.3333, 0.3511], ["Ga", 0.8333, 0.6667, 0.3511], ["Ga", 0.8333, 0.1667, 0.3511], ["N", 0.1667, 0.6667, 0.3384], ["N", 0.3333, 1.0, 0.3384], ["N", 0.1667, 0.1667, 0.3384], ["N", 0.3333, 0.5, 0.3384], ["N", 0.5, 0.8333, 0.3384], ["N", 0.5, 0.3333, 0.3384], ["N", 0.6667, 0.6667, 0.3384], ["N", 0.8333, 1.0, 0.3384], ["N", 0.6667, 0.1667, 0.3384], ["N", 0.8333, 0.5, 0.3384], ["N", 0.0, 0.8333, 0.3384], ["N", 1.0, 0.3333, 0.3384], ["H", 0.3333, 1.0, 0.3181], ["H", 0.1667, 0.1667, 0.3181], ["H", 0.3333, 0.5, 0.3181], ["H", 0.5, 0.8333, 0.3181], ["H", 0.6667, 0.6667, 0.3181], ["H", 0.6667, 0.1667, 0.3181], ["H", 0.8333, 0.5, 0.3181], ["H", 0.0, 0.8333, 0.3181], ["H", 1.0, 0.3333, 0.3181], ["Ga", 0.9999, 0.4983, 0.9999], ["Ga", 0.1659, 0.831, 0.9983], ["Ga", 0.0037, 0.9986, 0.0001], ["Ga", 0.1658, 0.3318, 0.9992], ["Ga", 0.3314, 0.6652, 0.999], ["Ga", 0.3345, 0.1671, 0.0007], ["Ga", 0.4979, 0.4998, 1.0], ["Ga", 0.6673, 0.8335, 0.0014], ["Ga", 0.4958, 0.9949, 0.9987], ["Ga", 0.6665, 0.3335, 0.0002], ["Ga", 0.8338, 0.6683, 0.9988], ["Ga", 0.8364, 0.1695, 0.9999], ["N", 0.1667, 0.6666, 0.0124], ["N", 0.332, 0.9976, 0.0123], ["N", 0.1677, 0.1674, 0.013], ["N", 0.3311, 0.4994, 0.0125], ["N", 0.498, 0.8314, 0.0127], ["N", 0.5002, 0.3344, 0.013], ["N", 0.6667, 0.6654, 0.0129], ["N", 0.8361, 0.0011, 0.0126], ["N", 0.6641, 0.1629, 0.0119], ["N", 0.8338, 0.5013, 0.0124], ["N", 0.001, 0.831, 0.0126], ["N", 0.0016, 0.3336, 0.0132], ["Ga", 0.1669, 0.667, 0.0511], ["Ga", 0.333, 0.9992, 0.0511], ["Ga", 0.1668, 0.1671, 0.0515], ["Ga", 0.3329, 0.5, 0.0512], ["Ga", 0.4993, 0.833, 0.0514], ["Ga", 0.5001, 0.3337, 0.0516], ["Ga", 0.667, 0.6661, 0.0515], ["Ga", 0.8342, 0.0006, 0.0514], ["Ga", 0.6661, 0.1658, 0.051], ["Ga", 0.8337, 0.5006, 0.0512], ["Ga", 0.0004, 0.8327, 0.0512], ["Ga", 0.0006, 0.3336, 0.0515], ["N", 0.0, 0.5, 0.0643], ["N", 0.1667, 0.8333, 0.0643], ["N", 0.0, 0.0, 0.0643], ["N", 0.1667, 0.3333, 0.0643], ["N", 0.3333, 0.6667, 0.0643], ["N", 0.3333, 0.1667, 0.0643], ["N", 0.5, 0.5, 0.0643], ["N", 0.6667, 0.8333, 0.0643], ["N", 0.5, 0.0, 0.0643], ["N", 0.6667, 0.3333, 0.0643], ["N", 0.8333, 0.6667, 0.0643], ["N", 0.8333, 0.1667, 0.0643], ["Ga", 0.0, 0.5, 0.1032], ["Ga", 0.1667, 0.8333, 0.1032], ["Ga", 0.0, 0.0, 0.1032], ["Ga", 0.1667, 0.3333, 0.1032], ["Ga", 0.3333, 0.6667, 0.1032], ["Ga", 0.3333, 0.1667, 0.1032], ["Ga", 0.5, 0.5, 0.1032], ["Ga", 0.6667, 0.8333, 0.1032], ["Ga", 0.5, 0.0, 0.1032], ["Ga", 0.6667, 0.3333, 0.1032], ["Ga", 0.8333, 0.6667, 0.1032], ["Ga", 0.8333, 0.1667, 0.1032], ["N", 0.1667, 0.6667, 0.1159], ["N", 0.3333, 1.0, 0.1159], ["N", 0.1667, 0.1667, 0.1159], ["N", 0.3333, 0.5, 0.1159], ["N", 0.5, 0.8333, 0.1159], ["N", 0.5, 0.3333, 0.1159], ["N", 0.6667, 0.6667, 0.1159], ["N", 0.8333, 1.0, 0.1159], ["N", 0.6667, 0.1667, 0.1159], ["N", 0.8333, 0.5, 0.1159], ["N", 0.0, 0.8333, 0.1159], ["N", 1.0, 0.3333, 0.1159], ["Ga", 0.1667, 0.6667, 0.1548], ["Ga", 0.3333, 1.0, 0.1548], ["Ga", 0.1667, 0.1667, 0.1548], ["Ga", 0.3333, 0.5, 0.1548], ["Ga", 0.5, 0.8333, 0.1548], ["Ga", 0.5, 0.3333, 0.1548], ["Ga", 0.6667, 0.6667, 0.1548], ["Ga", 0.8333, 1.0, 0.1548], ["Ga", 0.6667, 0.1667, 0.1548], ["Ga", 0.8333, 0.5, 0.1548], ["Ga", 0.0, 0.8333, 0.1548], ["Ga", 1.0, 0.3333, 0.1548], ["N", 0.0, 0.5, 0.1676], ["N", 0.1667, 0.8333, 0.1676], ["N", 0.0, 0.0, 0.1676], ["N", 0.1667, 0.3333, 0.1676], ["N", 0.3333, 0.6667, 0.1676], ["N", 0.3333, 0.1667, 0.1676], ["N", 0.5, 0.5, 0.1676], ["N", 0.6667, 0.8333, 0.1676], ["N", 0.5, 0.0, 0.1676], ["N", 0.6667, 0.3333, 0.1676], ["N", 0.8333, 0.6667, 0.1676], ["N", 0.8333, 0.1667, 0.1676], ["Ga", 0.0, 0.5, 0.2064], ["Ga", 0.1667, 0.8333, 0.2064], ["Ga", 0.0, 0.0, 0.2064], ["Ga", 0.1667, 0.3333, 0.2064], ["Ga", 0.3333, 0.6667, 0.2064], ["Ga", 0.3333, 0.1667, 0.2064], ["Ga", 0.5, 0.5, 0.2064], ["Ga", 0.6667, 0.8333, 0.2064], ["Ga", 0.5, 0.0, 0.2064], ["Ga", 0.6667, 0.3333, 0.2064], ["Ga", 0.8333, 0.6667, 0.2064], ["Ga", 0.8333, 0.1667, 0.2064], ["N", 0.1667, 0.6667, 0.2192], ["N", 0.3333, 1.0, 0.2192], ["N", 0.1667, 0.1667, 0.2192], ["N", 0.3333, 0.5, 0.2192], ["N", 0.5, 0.8333, 0.2192], ["N", 0.5, 0.3333, 0.2192], ["N", 0.6667, 0.6667, 0.2192], ["N", 0.8333, 1.0, 0.2192], ["N", 0.6667, 0.1667, 0.2192], ["N", 0.8333, 0.5, 0.2192], ["N", 0.0, 0.8333, 0.2192], ["N", 1.0, 0.3333, 0.2192], ["H", 0.3333, 1.0, 0.2394], ["H", 0.1667, 0.1667, 0.2394], ["H", 0.3333, 0.5, 0.2394], ["H", 0.5, 0.8333, 0.2394], ["H", 0.6667, 0.6667, 0.2394], ["H", 0.6667, 0.1667, 0.2394], ["H", 0.8333, 0.5, 0.2394], ["H", 0.0, 0.8333, 0.2394], ["H", 1.0, 0.3333, 0.2394], ["O", 0.4257, 0.2536, 0.7641], ["O", 0.9171, 0.3385, 0.6984], ["Ca", 0.6611, 0.1586, 0.9427], ["O", 0.149, 0.5928, 0.8133], ["Mg", 0.0106, 0.8331, 0.9404], ["Ca", 0.3275, 0.1613, 0.8908], ["O", 0.4918, 0.1415, 0.9124], ["O", 0.511, 0.5099, 0.5943], ["O", 0.6653, 0.9856, 0.9123], ["O", 0.1682, 0.8261, 0.9611], ["Ca", 0.3482, 0.4962, 0.6261], ["Ca", 0.9876, 0.9157, 0.7193], ["Ca", 0.9966, 0.037, 0.7749], ["O", 0.1824, 0.8343, 0.5933], ["O", 0.877, 0.0798, 0.8054], ["Ca", 0.1201, 0.0696, 0.672], ["O", 0.84, 0.3309, 0.9118], ["Mg", 0.1553, 0.6515, 0.9444], ["Mg", 0.8238, 0.1638, 0.8949], ["Ca", 0.7501, 0.977, 0.8399], ["O", 0.0294, 0.3001, 0.7693], ["Ca", 0.1704, 0.3479, 0.8887], ["O", 0.5266, 0.6832, 0.9194], ["Ca", 0.8536, 0.1846, 0.6642], ["Ca", 0.9997, 0.2398, 0.727], ["Ca", 0.5004, 0.3398, 0.9408], ["O", 0.0606, 0.3718, 0.8522], ["Mg", 0.2252, 0.0507, 0.838], ["O", 0.5779, 0.3149, 0.6991], ["O", 0.8436, 0.988, 0.7393], ["O", 0.7293, 0.2632, 0.6416], ["O", 0.8908, 0.9899, 0.6488], ["Mg", 0.6572, 0.6692, 0.9482], ["Ca", 0.8477, 0.0041, 0.9447], ["O", 0.0051, 0.4954, 0.9636], ["O", 0.1194, 0.9282, 0.7538], ["Mg", 0.4846, 0.5249, 0.8959], ["O", 0.6707, 0.345, 0.5931], ["Ca", 0.6821, 0.3306, 0.8832], ["O", 0.7082, 0.1757, 0.747], ["O", 0.8543, 0.5075, 0.8612], ["Mg", 0.7223, 0.2644, 0.7115], ["O", 0.5148, 0.0187, 0.5946], ["Ca", 0.0258, 0.5234, 0.8889], ["O", 0.2645, 0.6778, 0.6981], ["Mg", 0.2074, 0.8454, 0.6617], ["Mg", 0.6748, 0.0035, 0.7285], ["Mg", 0.8307, 0.196, 0.7804], ["Ca", 0.5301, 0.1539, 0.6657], ["Mg", 0.3217, 0.4995, 0.9435], ["Mg", 0.1603, 0.6623, 0.6084], ["Mg", 0.853, 0.0023, 0.61], ["Mg", 0.0233, 0.3392, 0.6084], ["Mg", 0.3822, 0.3998, 0.7754], ["Ca", 0.0865, 0.5141, 0.6741], ["O", 0.1726, 0.019, 0.9195], ["Ca", 0.5528, 0.0884, 0.8256], ["O", 0.1753, 0.0908, 0.8044], ["Mg", 0.506, 0.3419, 0.6081], ["O", 0.6498, 0.0719, 0.6921], ["O", 0.2004, 0.9989, 0.6392], ["O", 0.8395, 0.6637, 0.5923], ["Ca", 0.2025, 0.8005, 0.7294], ["O", 0.4226, 0.0147, 0.787], ["O", 0.6657, 0.3352, 0.964], ["O", 0.077, 0.6662, 0.6426], ["Mg", 0.6797, 0.6663, 0.6096], ["O", 0.8648, 0.8537, 0.9123], ["Mg", 0.3519, 0.6361, 0.7304], ["O", 0.7559, 0.7279, 0.6984], ["O", 0.0105, 0.0031, 0.5938], ["O", 0.8469, 0.1676, 0.5955], ["O", 0.6641, 0.8324, 0.9649], ["O", 0.7009, 0.7806, 0.8635], ["O", 0.769, 0.648, 0.6423], ["O", 0.7222, 0.2623, 0.8007], ["O", 0.4321, 0.3496, 0.6432], ["Mg", 0.1605, 0.4903, 0.7813], ["Ca", 0.5065, 0.8383, 0.6179], ["O", 0.5501, 0.7169, 0.65], ["O", 0.0099, 0.6761, 0.9152], ["Ca", 0.6138, 0.5055, 0.6731], ["O", 0.0907, 0.3565, 0.6447], ["O", 0.0202, 0.9974, 0.9639], ["O", 0.3346, 0.1648, 0.9641], ["O", 0.5149, 0.8511, 0.8299], ["O", 0.4924, 0.5089, 0.9633], ["O", 0.339, 0.3505, 0.9132], ["O", 0.4031, 0.9243, 0.6475], ["Ca", 0.8367, 0.6734, 0.8844], ["Mg", 0.1752, 0.1643, 0.9469], ["Mg", 0.6847, 0.188, 0.6061], ["O", 0.1404, 0.8935, 0.6934], ["Mg", 0.6851, 0.8285, 0.9001], ["O", 0.2457, 0.6579, 0.7583], ["Mg", 0.2794, 0.0595, 0.7766], ["Mg", 0.0264, 0.0207, 0.8971], ["Mg", 0.5766, 0.1981, 0.7715], ["O", 0.3569, 0.1665, 0.5931], ["Mg", 0.2372, 0.5124, 0.8356], ["Ca", 0.4825, 0.829, 0.6818], ["O", 0.2868, 0.44, 0.8029], ["O", 0.4774, 0.9741, 0.9613], ["O", 0.1672, 0.327, 0.9621], ["Mg", 0.3218, 0.0042, 0.9458], ["Mg", 0.0098, 0.3407, 0.9433], ["Mg", 0.7539, 0.7962, 0.6626], ["O", 0.6467, 0.4959, 0.9051], ["Ca", 0.1923, 0.173, 0.6162], ["Ca", 0.3814, 0.2874, 0.722], ["Ca", 0.9167, 0.4302, 0.8273], ["Ca", 0.3412, 0.7859, 0.7961], ["Mg", 0.3366, 0.9946, 0.6124], ["O", 0.6876, 0.8393, 0.5952], ["O", 0.0023, 0.4916, 0.594], ["O", 0.9886, 0.1663, 0.9107], ["Mg", 0.5042, 0.8178, 0.9467], ["O", 0.8508, 0.1839, 0.9635], ["O", 0.1295, 0.1091, 0.8632], ["O", 0.1847, 0.3404, 0.5933], ["O", 0.3767, 0.5345, 0.8633], ["O", 0.3288, 0.6606, 0.5969], ["Ca", 0.8412, 0.5003, 0.6229], ["O", 0.1445, 0.1705, 0.7108], ["O", 0.1642, 0.4984, 0.9191], ["Mg", 0.5212, 0.6985, 0.8474], ["O", 0.4251, 0.5044, 0.7407], ["O", 0.3886, 0.0688, 0.8549], ["O", 0.8309, 0.6817, 0.9618], ["O", 0.5291, 0.8107, 0.7257], ["Ca", 0.6522, 0.7165, 0.7349], ["Ca", 0.8378, 0.5055, 0.941], ["Ca", 0.498, 0.9858, 0.8844], ["O", 0.7017, 0.1305, 0.8628], ["Ca", 0.0012, 0.8232, 0.6196], ["Ca", 0.0931, 0.2216, 0.8246], ["O", 0.3289, 0.6661, 0.9618]]}, "structure_after_r2scan": {"lattice_angstrom": [[9.567, 5.524, 0.0], [-9.567, 5.524, 0.0], [0.0, 0.0, 50.321]], "sites_fractional": [["Ga", 0.0001, 0.4977, 0.5574], ["Ga", 0.1699, 0.8336, 0.5571], ["Ga", 0.005, 0.9997, 0.5575], ["Ga", 0.1741, 0.3353, 0.5575], ["Ga", 0.3338, 0.6643, 0.5597], ["Ga", 0.3386, 0.1656, 0.5566], ["Ga", 0.5023, 0.5029, 0.5572], ["Ga", 0.671, 0.8339, 0.5581], ["Ga", 0.5027, 0.0018, 0.5581], ["Ga", 0.6701, 0.3391, 0.5567], ["Ga", 0.8392, 0.6669, 0.5564], ["Ga", 0.8386, 0.1666, 0.5573], ["N", 0.1689, 0.6648, 0.5454], ["N", 0.3374, 0.9991, 0.5443], ["N", 0.1713, 0.1671, 0.5449], ["N", 0.337, 0.5033, 0.5448], ["N", 0.5019, 0.8328, 0.5464], ["N", 0.5022, 0.336, 0.5444], ["N", 0.6703, 0.6685, 0.5447], ["N", 0.8367, 0.0001, 0.5451], ["N", 0.6713, 0.1689, 0.5456], ["N", 0.8373, 0.5, 0.5438], ["N", 0.0049, 0.835, 0.5442], ["N", 0.004, 0.3324, 0.5451], ["Ga", 0.1673, 0.6663, 0.5064], ["Ga", 0.3338, 0.9997, 0.5058], ["Ga", 0.1672, 0.1668, 0.5061], ["Ga", 0.3338, 0.5009, 0.5061], ["Ga", 0.4998, 0.8328, 0.5068], ["Ga", 0.5002, 0.3339, 0.5058], ["Ga", 0.667, 0.667, 0.506], ["Ga", 0.8337, 0.9998, 0.5061], ["Ga", 0.6672, 0.1669, 0.5063], ["Ga", 0.8341, 0.5001, 0.5055], ["Ga", 0.0008, 0.8338, 0.5058], ["Ga", 0.0006, 0.3333, 0.5061], ["N", 0.0, 0.5, 0.4932], ["N", 0.1667, 0.8333, 0.4932], ["N", 0.0, 0.0, 0.4932], ["N", 0.1667, 0.3333, 0.4932], ["N", 0.3333, 0.6667, 0.4932], ["N", 0.3333, 0.1667, 0.4932], ["N", 0.5, 0.5, 0.4932], ["N", 0.6667, 0.8333, 0.4932], ["N", 0.5, 0.0, 0.4932], ["N", 0.6667, 0.3333, 0.4932], ["N", 0.8333, 0.6667, 0.4932], ["N", 0.8333, 0.1667, 0.4932], ["Ga", 0.0, 0.5, 0.4543], ["Ga", 0.1667, 0.8333, 0.4543], ["Ga", 0.0, 0.0, 0.4543], ["Ga", 0.1667, 0.3333, 0.4543], ["Ga", 0.3333, 0.6667, 0.4543], ["Ga", 0.3333, 0.1667, 0.4543], ["Ga", 0.5, 0.5, 0.4543], ["Ga", 0.6667, 0.8333, 0.4543], ["Ga", 0.5, 0.0, 0.4543], ["Ga", 0.6667, 0.3333, 0.4543], ["Ga", 0.8333, 0.6667, 0.4543], ["Ga", 0.8333, 0.1667, 0.4543], ["N", 0.1667, 0.6667, 0.4416], ["N", 0.3333, 1.0, 0.4416], ["N", 0.1667, 0.1667, 0.4416], ["N", 0.3333, 0.5, 0.4416], ["N", 0.5, 0.8333, 0.4416], ["N", 0.5, 0.3333, 0.4416], ["N", 0.6667, 0.6667, 0.4416], ["N", 0.8333, 1.0, 0.4416], ["N", 0.6667, 0.1667, 0.4416], ["N", 0.8333, 0.5, 0.4416], ["N", 0.0, 0.8333, 0.4416], ["N", 1.0, 0.3333, 0.4416], ["Ga", 0.1667, 0.6667, 0.4027], ["Ga", 0.3333, 1.0, 0.4027], ["Ga", 0.1667, 0.1667, 0.4027], ["Ga", 0.3333, 0.5, 0.4027], ["Ga", 0.5, 0.8333, 0.4027], ["Ga", 0.5, 0.3333, 0.4027], ["Ga", 0.6667, 0.6667, 0.4027], ["Ga", 0.8333, 1.0, 0.4027], ["Ga", 0.6667, 0.1667, 0.4027], ["Ga", 0.8333, 0.5, 0.4027], ["Ga", 0.0, 0.8333, 0.4027], ["Ga", 1.0, 0.3333, 0.4027], ["N", 0.0, 0.5, 0.39], ["N", 0.1667, 0.8333, 0.39], ["N", 0.0, 0.0, 0.39], ["N", 0.1667, 0.3333, 0.39], ["N", 0.3333, 0.6667, 0.39], ["N", 0.3333, 0.1667, 0.39], ["N", 0.5, 0.5, 0.39], ["N", 0.6667, 0.8333, 0.39], ["N", 0.5, 0.0, 0.39], ["N", 0.6667, 0.3333, 0.39], ["N", 0.8333, 0.6667, 0.39], ["N", 0.8333, 0.1667, 0.39], ["Ga", 0.0, 0.5, 0.3511], ["Ga", 0.1667, 0.8333, 0.3511], ["Ga", 0.0, 0.0, 0.3511], ["Ga", 0.1667, 0.3333, 0.3511], ["Ga", 0.3333, 0.6667, 0.3511], ["Ga", 0.3333, 0.1667, 0.3511], ["Ga", 0.5, 0.5, 0.3511], ["Ga", 0.6667, 0.8333, 0.3511], ["Ga", 0.5, 0.0, 0.3511], ["Ga", 0.6667, 0.3333, 0.3511], ["Ga", 0.8333, 0.6667, 0.3511], ["Ga", 0.8333, 0.1667, 0.3511], ["N", 0.1667, 0.6667, 0.3384], ["N", 0.3333, 1.0, 0.3384], ["N", 0.1667, 0.1667, 0.3384], ["N", 0.3333, 0.5, 0.3384], ["N", 0.5, 0.8333, 0.3384], ["N", 0.5, 0.3333, 0.3384], ["N", 0.6667, 0.6667, 0.3384], ["N", 0.8333, 1.0, 0.3384], ["N", 0.6667, 0.1667, 0.3384], ["N", 0.8333, 0.5, 0.3384], ["N", 0.0, 0.8333, 0.3384], ["N", 1.0, 0.3333, 0.3384], ["H", 0.3333, 1.0, 0.3181], ["H", 0.1667, 0.1667, 0.3181], ["H", 0.3333, 0.5, 0.3181], ["H", 0.5, 0.8333, 0.3181], ["H", 0.6667, 0.6667, 0.3181], ["H", 0.6667, 0.1667, 0.3181], ["H", 0.8333, 0.5, 0.3181], ["H", 0.0, 0.8333, 0.3181], ["H", 1.0, 0.3333, 0.3181], ["Ga", 0.9965, 0.4983, 0.0002], ["Ga", 0.1625, 0.8308, 0.9986], ["Ga", 0.9999, 0.9984, 0.0006], ["Ga", 0.1624, 0.332, 0.9995], ["Ga", 0.3276, 0.6646, 0.9993], ["Ga", 0.331, 0.167, 0.001], ["Ga", 0.4943, 0.4999, 0.0001], ["Ga", 0.6633, 0.8329, 0.0016], ["Ga", 0.4918, 0.9944, 0.9992], ["Ga", 0.6627, 0.3338, 0.0004], ["Ga", 0.83, 0.6685, 0.9991], ["Ga", 0.8327, 0.1699, 0.0002], ["N", 0.1635, 0.6666, 0.0125], ["N", 0.3284, 0.9976, 0.0124], ["N", 0.1644, 0.1674, 0.0131], ["N", 0.3279, 0.4993, 0.0126], ["N", 0.4945, 0.831, 0.0127], ["N", 0.4968, 0.3347, 0.0131], ["N", 0.6634, 0.6654, 0.0129], ["N", 0.8323, 0.0011, 0.0126], ["N", 0.6607, 0.1633, 0.012], ["N", 0.8306, 0.5014, 0.0124], ["N", 0.998, 0.8309, 0.0126], ["N", 0.9985, 0.3338, 0.0132], ["Ga", 0.1665, 0.667, 0.0512], ["Ga", 0.3325, 0.9992, 0.0513], ["Ga", 0.1664, 0.1672, 0.0516], ["Ga", 0.3324, 0.5, 0.0513], ["Ga", 0.4988, 0.833, 0.0515], ["Ga", 0.4997, 0.3338, 0.0516], ["Ga", 0.6666, 0.6661, 0.0515], ["Ga", 0.8336, 0.0006, 0.0514], ["Ga", 0.6656, 0.1659, 0.0511], ["Ga", 0.8332, 0.5007, 0.0512], ["Ga", 0.0, 0.8326, 0.0513], ["Ga", 0.0003, 0.3336, 0.0516], ["N", 0.0, 0.5, 0.0643], ["N", 0.1667, 0.8333, 0.0643], ["N", 0.0, 0.0, 0.0643], ["N", 0.1667, 0.3333, 0.0643], ["N", 0.3333, 0.6667, 0.0643], ["N", 0.3333, 0.1667, 0.0643], ["N", 0.5, 0.5, 0.0643], ["N", 0.6667, 0.8333, 0.0643], ["N", 0.5, 0.0, 0.0643], ["N", 0.6667, 0.3333, 0.0643], ["N", 0.8333, 0.6667, 0.0643], ["N", 0.8333, 0.1667, 0.0643], ["Ga", 0.0, 0.5, 0.1032], ["Ga", 0.1667, 0.8333, 0.1032], ["Ga", 0.0, 0.0, 0.1032], ["Ga", 0.1667, 0.3333, 0.1032], ["Ga", 0.3333, 0.6667, 0.1032], ["Ga", 0.3333, 0.1667, 0.1032], ["Ga", 0.5, 0.5, 0.1032], ["Ga", 0.6667, 0.8333, 0.1032], ["Ga", 0.5, 0.0, 0.1032], ["Ga", 0.6667, 0.3333, 0.1032], ["Ga", 0.8333, 0.6667, 0.1032], ["Ga", 0.8333, 0.1667, 0.1032], ["N", 0.1667, 0.6667, 0.1159], ["N", 0.3333, 1.0, 0.1159], ["N", 0.1667, 0.1667, 0.1159], ["N", 0.3333, 0.5, 0.1159], ["N", 0.5, 0.8333, 0.1159], ["N", 0.5, 0.3333, 0.1159], ["N", 0.6667, 0.6667, 0.1159], ["N", 0.8333, 1.0, 0.1159], ["N", 0.6667, 0.1667, 0.1159], ["N", 0.8333, 0.5, 0.1159], ["N", 0.0, 0.8333, 0.1159], ["N", 1.0, 0.3333, 0.1159], ["Ga", 0.1667, 0.6667, 0.1548], ["Ga", 0.3333, 1.0, 0.1548], ["Ga", 0.1667, 0.1667, 0.1548], ["Ga", 0.3333, 0.5, 0.1548], ["Ga", 0.5, 0.8333, 0.1548], ["Ga", 0.5, 0.3333, 0.1548], ["Ga", 0.6667, 0.6667, 0.1548], ["Ga", 0.8333, 1.0, 0.1548], ["Ga", 0.6667, 0.1667, 0.1548], ["Ga", 0.8333, 0.5, 0.1548], ["Ga", 0.0, 0.8333, 0.1548], ["Ga", 1.0, 0.3333, 0.1548], ["N", 0.0, 0.5, 0.1676], ["N", 0.1667, 0.8333, 0.1676], ["N", 0.0, 0.0, 0.1676], ["N", 0.1667, 0.3333, 0.1676], ["N", 0.3333, 0.6667, 0.1676], ["N", 0.3333, 0.1667, 0.1676], ["N", 0.5, 0.5, 0.1676], ["N", 0.6667, 0.8333, 0.1676], ["N", 0.5, 0.0, 0.1676], ["N", 0.6667, 0.3333, 0.1676], ["N", 0.8333, 0.6667, 0.1676], ["N", 0.8333, 0.1667, 0.1676], ["Ga", 0.0, 0.5, 0.2064], ["Ga", 0.1667, 0.8333, 0.2064], ["Ga", 0.0, 0.0, 0.2064], ["Ga", 0.1667, 0.3333, 0.2064], ["Ga", 0.3333, 0.6667, 0.2064], ["Ga", 0.3333, 0.1667, 0.2064], ["Ga", 0.5, 0.5, 0.2064], ["Ga", 0.6667, 0.8333, 0.2064], ["Ga", 0.5, 0.0, 0.2064], ["Ga", 0.6667, 0.3333, 0.2064], ["Ga", 0.8333, 0.6667, 0.2064], ["Ga", 0.8333, 0.1667, 0.2064], ["N", 0.1667, 0.6667, 0.2192], ["N", 0.3333, 1.0, 0.2192], ["N", 0.1667, 0.1667, 0.2192], ["N", 0.3333, 0.5, 0.2192], ["N", 0.5, 0.8333, 0.2192], ["N", 0.5, 0.3333, 0.2192], ["N", 0.6667, 0.6667, 0.2192], ["N", 0.8333, 1.0, 0.2192], ["N", 0.6667, 0.1667, 0.2192], ["N", 0.8333, 0.5, 0.2192], ["N", 0.0, 0.8333, 0.2192], ["N", 1.0, 0.3333, 0.2192], ["H", 0.3333, 1.0, 0.2394], ["H", 0.1667, 0.1667, 0.2394], ["H", 0.3333, 0.5, 0.2394], ["H", 0.5, 0.8333, 0.2394], ["H", 0.6667, 0.6667, 0.2394], ["H", 0.6667, 0.1667, 0.2394], ["H", 0.8333, 0.5, 0.2394], ["H", 0.0, 0.8333, 0.2394], ["H", 1.0, 0.3333, 0.2394], ["O", 0.3996, 0.2468, 0.7637], ["O", 0.9067, 0.3295, 0.7008], ["Ca", 0.6507, 0.1585, 0.9431], ["O", 0.133, 0.5941, 0.8144], ["Mg", 0.0023, 0.8333, 0.9407], ["Ca", 0.3127, 0.1602, 0.8915], ["O", 0.4777, 0.1408, 0.9132], ["O", 0.5073, 0.507, 0.5942], ["O", 0.6508, 0.9855, 0.9123], ["O", 0.1608, 0.8249, 0.9611], ["Ca", 0.3469, 0.4969, 0.6257], ["Ca", 0.9733, 0.9149, 0.7184], ["Ca", 0.9422, 0.9716, 0.7786], ["O", 0.1777, 0.8319, 0.5936], ["O", 0.8417, 0.0619, 0.804], ["Ca", 0.1158, 0.0755, 0.6717], ["O", 0.8244, 0.3315, 0.9117], ["Mg", 0.1475, 0.6495, 0.9445], ["Mg", 0.8077, 0.1637, 0.8953], ["Ca", 0.7339, 0.9824, 0.8412], ["O", 0.0025, 0.3074, 0.7731], ["Ca", 0.154, 0.3392, 0.8871], ["O", 0.5131, 0.6808, 0.9195], ["Ca", 0.8458, 0.1797, 0.6653], ["Ca", 0.9875, 0.2331, 0.7307], ["Ca", 0.4908, 0.3396, 0.9408], ["O", 0.0417, 0.3631, 0.8503], ["Mg", 0.2078, 0.0625, 0.8382], ["O", 0.5655, 0.3091, 0.6994], ["O", 0.8265, 0.9771, 0.7408], ["O", 0.721, 0.2583, 0.6424], ["O", 0.879, 0.9841, 0.6493], ["Mg", 0.6492, 0.6683, 0.9479], ["Ca", 0.8379, 0.0037, 0.9452], ["O", 0.9975, 0.4947, 0.9638], ["O", 0.0868, 0.908, 0.7549], ["Mg", 0.4699, 0.523, 0.8957], ["O", 0.6668, 0.3431, 0.5934], ["Ca", 0.6675, 0.3318, 0.883], ["O", 0.6827, 0.1637, 0.7477], ["O", 0.8412, 0.5085, 0.861], ["Mg", 0.7083, 0.2563, 0.712], ["O", 0.5108, 0.0161, 0.5952], ["Ca", 0.0105, 0.5198, 0.889], ["O", 0.2469, 0.6735, 0.6991], ["Mg", 0.198, 0.8429, 0.6623], ["Mg", 0.6604, 0.9961, 0.7287], ["Mg", 0.802, 0.1875, 0.7806], ["Ca", 0.5207, 0.1478, 0.6658], ["Mg", 0.3127, 0.498, 0.943], ["Mg", 0.1554, 0.6603, 0.6088], ["Mg", 0.8481, 0.0003, 0.6102], ["Mg", 0.0184, 0.3357, 0.609], ["Mg", 0.3625, 0.3976, 0.7742], ["Ca", 0.0731, 0.5058, 0.6749], ["O", 0.1589, 0.0176, 0.92], ["Ca", 0.5318, 0.0897, 0.8261], ["O", 0.1403, 0.0769, 0.8041], ["Mg", 0.5008, 0.3388, 0.608], ["O", 0.6385, 0.066, 0.6924], ["O", 0.1939, 0.9969, 0.6396], ["O", 0.8398, 0.6615, 0.5922], ["Ca", 0.1813, 0.7936, 0.7299], ["O", 0.3963, 0.014, 0.788], ["O", 0.6565, 0.3358, 0.9641], ["O", 0.0695, 0.6625, 0.6431], ["Mg", 0.6789, 0.6625, 0.6081], ["O", 0.8499, 0.8516, 0.9129], ["Mg", 0.3359, 0.6349, 0.731], ["O", 0.7445, 0.7231, 0.698], ["O", 0.0055, 0.0007, 0.5941], ["O", 0.8426, 0.1656, 0.5958], ["O", 0.6549, 0.8305, 0.965], ["O", 0.6858, 0.783, 0.8636], ["O", 0.7575, 0.6419, 0.6419], ["O", 0.698, 0.2606, 0.8008], ["O", 0.4214, 0.3433, 0.643], ["Mg", 0.1437, 0.4977, 0.7817], ["Ca", 0.5021, 0.8359, 0.6183], ["O", 0.5337, 0.7084, 0.651], ["O", 0.9992, 0.6762, 0.9148], ["Ca", 0.6023, 0.4984, 0.6724], ["O", 0.0749, 0.3457, 0.646], ["O", 0.0108, 0.997, 0.9642], ["O", 0.3271, 0.164, 0.9644], ["O", 0.4938, 0.8547, 0.832], ["O", 0.4852, 0.5083, 0.9635], ["O", 0.3255, 0.3501, 0.9134], ["O", 0.3941, 0.9186, 0.648], ["Ca", 0.8247, 0.6741, 0.8847], ["Mg", 0.1669, 0.1632, 0.9477], ["Mg", 0.6805, 0.186, 0.6064], ["O", 0.1362, 0.8988, 0.6941], ["Mg", 0.6713, 0.8282, 0.9005], ["O", 0.2343, 0.663, 0.7592], ["Mg", 0.2501, 0.0533, 0.7762], ["Mg", 0.0116, 0.0199, 0.8978], ["Mg", 0.5505, 0.1912, 0.7715], ["O", 0.354, 0.1632, 0.5932], ["Mg", 0.2208, 0.5074, 0.8353], ["Ca", 0.4672, 0.8221, 0.682], ["O", 0.269, 0.439, 0.8018], ["O", 0.4696, 0.9732, 0.9618], ["O", 0.1599, 0.3267, 0.9624], ["Mg", 0.3143, 0.0038, 0.9459], ["Mg", 0.0024, 0.3394, 0.9434], ["Mg", 0.7399, 0.7894, 0.662], ["O", 0.6347, 0.4974, 0.9051], ["Ca", 0.19, 0.1706, 0.6156], ["Ca", 0.3671, 0.2855, 0.7212], ["Ca", 0.8989, 0.4279, 0.8269], ["Ca", 0.3201, 0.7897, 0.7977], ["Mg", 0.3312, 0.9908, 0.6127], ["O", 0.6834, 0.8358, 0.5956], ["O", 0.9994, 0.4888, 0.5944], ["O", 0.9724, 0.1659, 0.9109], ["Mg", 0.494, 0.8162, 0.947], ["O", 0.8418, 0.1842, 0.9637], ["O", 0.1151, 0.1126, 0.8646], ["O", 0.1812, 0.3401, 0.5939], ["O", 0.3612, 0.5324, 0.8629], ["O", 0.3249, 0.6597, 0.5973], ["Ca", 0.8372, 0.4981, 0.6226], ["O", 0.1291, 0.1669, 0.7113], ["O", 0.1517, 0.4959, 0.9185], ["Mg", 0.5037, 0.7025, 0.8487], ["O", 0.4081, 0.501, 0.7401], ["O", 0.3719, 0.0765, 0.8549], ["O", 0.8235, 0.6814, 0.9621], ["O", 0.5153, 0.8044, 0.7258], ["Ca", 0.6353, 0.7068, 0.7338], ["Ca", 0.8301, 0.5051, 0.9414], ["Ca", 0.4833, 0.9894, 0.8846], ["O", 0.6856, 0.1352, 0.8632], ["Ca", 0.9971, 0.8221, 0.6196], ["Ca", 0.0648, 0.2269, 0.8169], ["O", 0.3201, 0.6634, 0.962]]}, "definitions": "The barrier for holes is the channel's valence edge less the insulator's, and that for electrons is the insulator's conduction edge less the channel's. By our own rule, the glass's valence edge passes over one filled level for every 20 anions, which in oxides usually puts it 0.2 to 0.7 eV under the highest, and with nitrogen can put it further. Its conduction edge passes over up to as many empty levels that are spread over fewer than ten atoms.", "run_times": ["r²SCAN and HSE06 on the channel's crystal (4 atoms): 11 s on 16 vCPUs (Intel Xeon).", "melt, quench and vibrations of the glass with PET-MAD, 6 runs (120 atoms): 2,224 to 3,639 s each on 4 vCPUs (AMD EPYC).", "r²SCAN relaxation of the glass in the DFT code, 6 runs (120 atoms): 100 to 439 s each on 16 vCPUs (AMD EPYC, Intel Xeon).", "levels of the glass in the DFT code, once with HSE06 and twice with dielectric-dependent PBE0, 6 runs (120 atoms): 294 to 620 s each on 16 vCPUs (AMD EPYC).", "melt and quench of the insulator on the channel with PET-MAD, 10 runs (305 atoms): 1,133 to 4,837 s each on 16 vCPUs (AMD EPYC, Intel Xeon).", "r²SCAN relaxation of the stack in the DFT code, 10 runs (395 atoms): 416 to 1,172 s each on 16 vCPUs (AMD EPYC, Intel Xeon)."]}